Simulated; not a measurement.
{"formula": "BaGeTeO6", "space_group": "P-6c2", "property": "point defect", "of": {"defect": "N on O's site"}, "method": {"name": "HSE06 supercell at one k-point, with the atoms held where r²SCAN left them after a search in PBEsol, and corrected for its size", "program": "VASP 6.6.1, with our DFT code for the band gap and the permittivities, and pydefect 0.10.1 for the correction", "known_error": "Only two deep acceptors' levels were checked, which were 0.06 and 0.13 eV deeper than measured."}, "notes": ["Charges from +1 to −1 were calculated, in a supercell of 72 atoms whose images lie 10.2 Å apart. There, at one mean-value k-point, away from Γ, VASP relaxed eleven defect structures with PBEsol, and then, with r²SCAN, the best at each charge that the defect held. A relaxation stops, often at its first step in the second functional, once it is predicted to gain under 4 meV more in the first or 8 meV in the second, and that gain is counted. One that runs out of steps may have up to 50 meV left. The size correction (after Kumagai and Oba) uses a static permittivity of 7.7 to 9.7 by axis.", "VASP then ran HSE06 on three of the defect's structures and on the perfect cell, with the atoms held. Those are the states that were stable in r²SCAN or might become so, and the hybrid hasn't tested any other charge. The valence-band top is the perfect cell's highest level, moved by r²SCAN's step from its k-point to the true top, and the gap of 4.9 eV is HSE06's by our DFT code. These values leave out spin–orbit coupling, which hardly changes the ground state's gap.", "Each charge's spin was chosen at a k-point that splits degenerate levels, and in PBEsol unless another came close there, so a higher one may be the true one. Only the nearest neighbours are listed, so longer bonds may be left out.", "The remaining notes are on the crystal's structure and ground state.", "The gap in r²SCAN is typically 20 to 30% too narrow, by our tests."], "caution": "Some of these results are doubtful; see the notes after them.", "values": {"host_band_gap_eV": 4.95, "stable_charges": [1, 0, -1], "transition_levels": [{"charges": "+1/0", "above_valence_band_eV": 1.27, "below_conduction_band_eV": 3.68}, {"charges": "0/-1", "above_valence_band_eV": 2.88, "below_conduction_band_eV": 2.07}]}, "structure": {"cell": {"a": 5.109, "c": 11.669}, "sites": [["Ba", "2b", 0, 0, 0.25], ["Ge", "2c", "1/3", "2/3", 0], ["Te", "2e", "2/3", "1/3", 0], ["O", "12l", 0.0039, 0.3885, 0.093]], "relaxed_in": "r²SCAN", "starting_structure": "a calculated one from the Open Quantum Materials Database"}, "ground_state": {"method": "r²SCAN", "program": "our DFT code", "energy_above_hull_meV_per_atom": 0, "magnetic_order": "none"}, "notes_on_the_results": {"notes": ["As the Fermi level rises through the gap, the defect's charge goes from +1 to 0, then −1. (+1/0) lies 1.27 eV above the valence-band top and 3.68 eV below the conduction-band bottom. (0/−1) lies 2.88 eV above the valence-band top and 2.07 eV below the conduction-band bottom.", "Counting from the valence-band top, the study from r²SCAN's energies, in the same gap, has (+1/0) at 1.31 eV; (0/−1) at 2.91 eV.", "At a charge of −1, it has 1 Ge at 1.87 Å, 1 Te at 1.92 Å and 1 Ba at 2.64 Å, where O had 1 Ge at 1.91 Å, 1 Te at 1.93 Å and 1 Ba at 2.69 Å. At a charge of 0, with one unpaired electron and 84% of the atoms' spin on one N, it has 1 Ge at 1.95 Å, 1 Te at 2.02 Å and 1 Ba at 2.75 Å, where O had 1 Ge at 1.91 Å, 1 Te at 1.93 Å and 1 Ba at 2.69 Å. At a charge of +1, with two unpaired electrons and 72% of the atoms' spin on one N, it has 1 Ge at 2.02 Å, 1 Te at 2.06 Å, 1 O at 2.30 Å and 1 Ba at 2.90 Å, where O had 1 Ge at 1.91 Å, 1 Te at 1.93 Å, 1 O at 2.46 Å and 1 Ba at 2.69 Å.", "HSE06 often makes so wide a gap too narrow, by a few tenths of an eV or, in the widest, by over 2 eV, so levels may lie further from one edge or both than is given, and one just inside the true gap may be missed."]}, "run_times": {"this_property": ["Our DFT code, r²SCAN single point (18 atoms, 50 k-points): 15 s on 4 vCPUs (AMD EPYC).", "Our DFT code, HSE06 single point with band energies (18 atoms, 32 k-points, bands at 1 k-point): 45 s on 16 vCPUs (AMD EPYC).", "Our DFT code, r²SCAN single point with band energies (18 atoms, 108 k-points, bands at 4 k-points): 20 s on 4 vCPUs (AMD EPYC).", "Our DFT code, r²SCAN DFPT Γ-point phonons, permittivity and Born charges with their ground state (18 atoms, 50 k-points, further k-points of its own for the field's response): 74 s on 16 vCPUs (Intel Xeon).", "pydefect, finite-size charge corrections, 12 runs: 2 to 3 s each on 4 vCPUs, summing to 27 s.", "Its runs, timed or not, include those on the perfect crystal, and the semilocal search for the defect's structures."]}}